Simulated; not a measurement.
{"material": "monolayer GaSe on Cr(110)", "family": "contacts to monolayer semiconductors", "design": {"channel": "GaSe", "contact": "Cr", "face": null}, "system": "monolayer GaSe on Cr(110)", "channel": "GaSe", "contact": "Cr", "contact_structure": "bcc", "contact_face": "(110)", "method": "One unstrained sheet on a slab of the contact, relaxed in r²SCAN+rVV10 by our DFT code, with 0.1 eV of Gaussian smearing, from a structure that the learned potential PET-MAD had chosen and relaxed. The free sheet's HSE06 band edges, with spin–orbit shifts from r²SCAN in VASP, are placed by the electrostatic potential at the sheet's innermost atoms. The values are the cells' weighted mean.", "check_against_measurements": {"summary": "Against published spectra of 18 monolayers on clean conductors (such as those of Bruix et al.), hole barriers were 0.20 eV off (root mean square, and 0.64 at worst), and the change from one channel to another 0.13 eV off, while three monolayer transistors' electron barriers (Xing et al. and Liu et al.) were 0.16 to 0.63 eV under the calculated ones. The change from one contact to another is much less sure: in those spectra it was 0.23 eV off, no better than predicting no change (0.20), and in devices, mostly of thicker flakes that were calculated as one sheet, it was 0.34 eV off against 0.42, a gain that rests on one laboratory's series, with only 5 of 14 large calculated changes measured at half their size or more. One more measured contact gave no result, as its relaxation didn't settle. A later comparison, with one spectrum each of MoSSe, WSSe, PtTe₂, phosphorene, arsenene and PbI₂ (such as that of Sakano et al.), was worse: their hole barriers were 0.38 eV off (0.73 for phosphorene), and a change of channel 0.41 eV, against 0.73 for predicting none. Beyond those, only the dichalcogenides of Mo and W, PtSe₂, InSe and GaSe were compared. The other properties, the metallic compounds and most of the other contacts weren't.", "properties": {"electron barrier": {"bar": "missed, with an error of 0.23 eV in a change of contact in spectra, against 0.20 for predicting no change, though it met the bar in devices and, over all the spectra, for a change of channel", "least_change_taken_as_resolved": "0.45 eV"}, "hole barrier": {"bar": "missed, with an error of 0.23 eV in a change of contact in spectra, against 0.20 for predicting no change, though it met the bar in devices and, over all the spectra, for a change of channel", "least_change_taken_as_resolved": "0.45 eV"}}, "failed": {"a barrier's change between two contacts, against spectra": "an error in a change of 0.23 eV, against a bar of 0.40 and 0.20 for predicting no change, though it beat that against devices"}}, "limits": "This is an ideal, clean and static contact to an undoped sheet, unlike a metal that is evaporated straight onto one. The free sheet's edges are moved rigidly, which leaves out the contact's screening of the gap and the mixing of their states. Barriers read from transistors can be far lower. Only pure Fe, Co and Ni have spin, and no charge density wave is looked for. The sheet can shift one thin slab's work function by up to about 0.3 eV.", "caution": "Some of these results are doubtful; see the notes after them.", "definitions": "The electron barrier is the sheet's conduction edge less the Fermi level, and the hole barrier the Fermi level less its valence edge. The spacing is between the two facing planes of atoms. The work of separation parts the two without letting either relax.", "free_sheet": {"structure": "GaSe type", "lattice_A": [3.75, 3.75], "ionisation_energy_eV": 6.312, "electron_affinity_eV": 3.324}, "values": {"electron_barrier_eV": 0.925, "hole_barrier_eV": 2.063, "work_function_of_slab_underside_eV": 5.037, "vacuum_level_change_on_adding_sheet_eV": -0.763, "rigid_work_of_separation_J_per_m2": 1.352, "spacing_between_outer_planes_A": 2.293}, "cells": [{"contact_thickness": "5 planes", "contact_strains": [0.0333, -0.0345], "area_A2": 73.08, "weight": 0.5, "values": {"electron_barrier_eV": 0.919, "hole_barrier_eV": 2.069, "work_function_of_slab_underside_eV": 5.021, "vacuum_level_change_on_adding_sheet_eV": -0.754, "rigid_work_of_separation_J_per_m2": 1.349, "spacing_between_outer_planes_A": 2.291}, "largest_force_eV_per_A": 0.04, "structure_from_learned_potential": {"cell_A": [[-7.5, 0.0, 0.0], [1.875, -9.743, 0.0], [0.0, 0.0, 29.209]], "symbols": ["Ga", "Ga", "Se", "Se", "Ga", "Ga", "Se", "Se", "Ga", "Ga", "Se", "Se", "Ga", "Ga", "Se", "Se", "Ga", "Ga", "Se", "Se", "Ga", "Ga", "Se", "Se", "Cr", "Cr", "Cr", "Cr", "Cr", "Cr", "Cr", "Cr", "Cr", "Cr", "Cr", "Cr", "Cr", "Cr", "Cr", "Cr", "Cr", "Cr", "Cr", "Cr", "Cr", "Cr", "Cr", "Cr", "Cr", "Cr", "Cr", "Cr", "Cr", "Cr", "Cr", "Cr", "Cr", "Cr", "Cr", "Cr", "Cr", "Cr", "Cr", "Cr", "Cr", "Cr", "Cr", "Cr", "Cr", "Cr", "Cr", "Cr", "Cr", "Cr", "Cr", "Cr", "Cr", "Cr", "Cr", "Cr", "Cr", "Cr", "Cr", "Cr", "Cr", "Cr", "Cr", "Cr", "Cr"], "positions_A": [[-7.179, -12.998, 20.963], [-7.201, -12.938, 18.403], [-7.181, -10.813, 22.151], [-7.088, -10.759, 17.02], [-9.035, -9.722, 20.948], [-9.026, -9.814, 18.434], [-9.026, -7.566, 22.148], [-8.981, -7.651, 17.118], [-3.45, -13.007, 21.013], [-3.569, -13.109, 18.524], [-3.429, -10.795, 22.121], [-3.461, -10.89, 17.335], [-5.326, -9.737, 20.964], [-5.294, -9.725, 18.499], [-5.283, -7.553, 22.097], [-5.181, -7.524, 17.37], [-7.174, -6.448, 20.954], [-7.17, -6.45, 18.451], [-7.197, -4.325, 22.209], [-7.31, -4.389, 16.965], [-3.379, -6.438, 20.98], [-3.264, -6.418, 18.48], [-3.427, -4.304, 22.205], [-3.534, -4.256, 17.153], [0.598, -5.982, 14.889], [-0.161, -8.225, 14.917], [-0.057, 0.01, 14.892], [-0.72, -2.248, 14.907], [-1.423, -4.512, 14.896], [-2.162, -6.748, 14.891], [-2.889, -9.013, 14.903], [-2.759, -0.77, 14.872], [-3.465, -3.017, 14.903], [-4.143, -5.261, 14.906], [-4.935, -7.491, 14.957], [-5.468, -1.494, 14.938], [-6.208, -3.715, 14.86], [-5.553, -5.621, 12.955], [1.226, -7.87, 12.955], [-4.255, -9.369, 12.955], [-6.851, -1.874, 12.955], [-0.072, -4.122, 12.955], [-0.793, -6.371, 12.955], [-1.514, -8.619, 12.955], [-1.37, -0.375, 12.955], [-2.092, -2.623, 12.955], [-2.813, -4.872, 12.955], [-3.534, -7.12, 12.955], [-4.111, -1.124, 12.955], [-4.832, -3.373, 12.955], [-4.183, -5.246, 10.93], [-4.904, -7.495, 10.93], [-2.885, -8.994, 10.93], [-5.481, -1.499, 10.93], [-6.202, -3.748, 10.93], [0.577, -5.996, 10.93], [-0.144, -8.244, 10.93], [-5.625, -9.743, 10.93], [-0.721, -2.248, 10.93], [-1.442, -4.497, 10.93], [-2.164, -6.745, 10.93], [-2.741, -0.75, 10.93], [-3.462, -2.998, 10.93], [-2.813, -4.872, 8.918], [-3.534, -7.12, 8.918], [-1.514, -8.619, 8.918], [-4.111, -1.124, 8.918], [-4.832, -3.373, 8.918], [-5.553, -5.621, 8.918], [1.226, -7.87, 8.918], [-4.255, -9.369, 8.918], [-6.851, -1.874, 8.918], [-0.072, -4.122, 8.918], [-0.793, -6.371, 8.918], [-1.37, -0.375, 8.918], [-2.092, -2.623, 8.918], [-1.442, -4.497, 7.0], [-2.164, -6.745, 7.0], [-0.144, -8.244, 7.0], [-2.741, -0.75, 7.0], [-3.462, -2.998, 7.0], [-4.183, -5.246, 7.0], [-4.904, -7.495, 7.0], [-2.885, -8.994, 7.0], [-5.481, -1.499, 7.0], [-6.202, -3.748, 7.0], [0.577, -5.996, 7.0], [1.875, -9.743, 7.0], [-0.721, -2.248, 7.0]]}, "structure_after_dft": {"cell_A": [[-7.5, 0.0, 0.0], [1.875, -9.743, 0.0], [0.0, 0.0, 29.209]], "symbols": ["Ga", "Ga", "Se", "Se", "Ga", "Ga", "Se", "Se", "Ga", "Ga", "Se", "Se", "Ga", "Ga", "Se", "Se", "Ga", "Ga", "Se", "Se", "Ga", "Ga", "Se", "Se", "Cr", "Cr", "Cr", "Cr", "Cr", "Cr", "Cr", "Cr", "Cr", "Cr", "Cr", "Cr", "Cr", "Cr", "Cr", "Cr", "Cr", "Cr", "Cr", "Cr", "Cr", "Cr", "Cr", "Cr", "Cr", "Cr", "Cr", "Cr", "Cr", "Cr", "Cr", "Cr", "Cr", "Cr", "Cr", "Cr", "Cr", "Cr", "Cr", "Cr", "Cr", "Cr", "Cr", "Cr", "Cr", "Cr", "Cr", "Cr", "Cr", "Cr", "Cr", "Cr", "Cr", "Cr", "Cr", "Cr", "Cr", "Cr", "Cr", "Cr", "Cr", "Cr", "Cr", "Cr", "Cr"], "positions_A": [[-7.188, -13.053, 20.924], [-7.204, -12.942, 18.433], [-7.19, -10.853, 22.055], [-7.124, -10.78, 17.051], [-9.047, -9.743, 20.899], [-9.075, -9.775, 18.432], [-9.016, -7.595, 22.093], [-8.948, -7.577, 17.191], [-3.441, -12.998, 20.993], [-3.587, -13.148, 18.55], [-3.425, -10.794, 22.09], [-3.482, -10.898, 17.336], [-5.318, -9.748, 20.934], [-5.311, -9.701, 18.493], [-5.282, -7.584, 22.089], [-5.175, -7.507, 17.346], [-7.152, -6.48, 20.938], [-7.081, -6.363, 18.484], [-7.197, -4.344, 22.149], [-7.33, -4.351, 16.937], [-3.392, -6.462, 20.994], [-3.29, -6.432, 18.546], [-3.428, -4.324, 22.172], [-3.538, -4.283, 17.194], [0.59, -5.996, 14.881], [-0.17, -8.247, 14.875], [-0.028, 0.01, 14.86], [-0.725, -2.252, 14.901], [-1.428, -4.513, 14.855], [-2.14, -6.764, 14.902], [-2.884, -8.999, 14.862], [-2.722, -0.76, 14.873], [-3.457, -3.002, 14.893], [-4.128, -5.249, 14.903], [-4.927, -7.483, 14.929], [-5.464, -1.482, 14.925], [-6.216, -3.722, 14.846], [-5.553, -5.621, 12.948], [1.226, -7.87, 12.948], [-4.255, -9.369, 12.948], [-6.851, -1.874, 12.948], [-0.072, -4.122, 12.948], [-0.793, -6.371, 12.948], [-1.514, -8.619, 12.948], [-1.37, -0.375, 12.948], [-2.092, -2.623, 12.948], [-2.813, -4.872, 12.948], [-3.534, -7.12, 12.948], [-4.111, -1.124, 12.948], [-4.832, -3.373, 12.948], [-4.183, -5.246, 10.942], [-4.904, -7.495, 10.942], [-2.885, -8.994, 10.942], [-5.481, -1.499, 10.942], [-6.202, -3.748, 10.942], [0.577, -5.996, 10.942], [-0.144, -8.244, 10.942], [-5.625, -9.743, 10.942], [-0.721, -2.248, 10.942], [-1.442, -4.497, 10.942], [-2.164, -6.745, 10.942], [-2.741, -0.75, 10.942], [-3.462, -2.998, 10.942], [-2.813, -4.872, 8.93], [-3.534, -7.12, 8.93], [-1.514, -8.619, 8.93], [-4.111, -1.124, 8.93], [-4.832, -3.373, 8.93], [-5.553, -5.621, 8.93], [1.226, -7.87, 8.93], [-4.255, -9.369, 8.93], [-6.851, -1.874, 8.93], [-0.072, -4.122, 8.93], [-0.793, -6.371, 8.93], [-1.37, -0.375, 8.93], [-2.092, -2.623, 8.93], [-1.442, -4.497, 7.011], [-2.164, -6.745, 7.011], [-0.144, -8.244, 7.011], [-2.741, -0.75, 7.011], [-3.462, -2.998, 7.011], [-4.183, -5.246, 7.011], [-4.904, -7.495, 7.011], [-2.885, -8.994, 7.011], [-5.481, -1.499, 7.011], [-6.202, -3.748, 7.011], [0.577, -5.996, 7.011], [1.875, -9.743, 7.011], [-0.721, -2.248, 7.011]]}}, {"contact_thickness": "6 planes", "contact_strains": [0.0333, -0.0345], "area_A2": 73.08, "weight": 0.5, "values": {"electron_barrier_eV": 0.932, "hole_barrier_eV": 2.056, "work_function_of_slab_underside_eV": 5.053, "vacuum_level_change_on_adding_sheet_eV": -0.773, "rigid_work_of_separation_J_per_m2": 1.354, "spacing_between_outer_planes_A": 2.294}, "largest_force_eV_per_A": 0.032, "structure_from_learned_potential": {"cell_A": [[-7.5, 0.0, 0.0], [1.875, -9.743, 0.0], [0.0, 0.0, 31.227]], "symbols": ["Ga", "Ga", "Se", "Se", "Ga", "Ga", "Se", "Se", "Ga", "Ga", "Se", "Se", "Ga", "Ga", "Se", "Se", "Ga", "Ga", "Se", "Se", "Ga", "Ga", "Se", "Se", "Cr", "Cr", "Cr", "Cr", "Cr", "Cr", "Cr", "Cr", "Cr", "Cr", "Cr", "Cr", "Cr", "Cr", "Cr", "Cr", "Cr", "Cr", "Cr", "Cr", "Cr", "Cr", "Cr", "Cr", "Cr", "Cr", "Cr", "Cr", "Cr", "Cr", "Cr", "Cr", "Cr", "Cr", "Cr", "Cr", "Cr", "Cr", "Cr", "Cr", "Cr", "Cr", "Cr", "Cr", "Cr", "Cr", "Cr", "Cr", "Cr", "Cr", "Cr", "Cr", "Cr", "Cr", "Cr", "Cr", "Cr", "Cr", "Cr", "Cr", "Cr", "Cr", "Cr", "Cr", "Cr", "Cr", "Cr", "Cr", "Cr", "Cr", "Cr", "Cr", "Cr", "Cr", "Cr", "Cr", "Cr", "Cr"], "positions_A": [[-4.027, -7.012, 23.028], [-4.156, -7.116, 20.539], [-4.004, -4.798, 24.132], [-4.05, -4.9, 19.345], [-5.903, -3.741, 22.976], [-5.878, -3.73, 20.511], [-5.859, -1.554, 24.1], [-5.759, -1.532, 19.377], [-0.248, -6.998, 22.975], [-0.284, -6.95, 20.415], [-0.258, -4.814, 24.164], [-0.166, -4.773, 19.032], [-2.111, -3.732, 22.949], [-2.109, -3.828, 20.434], [-2.098, -1.574, 24.148], [-2.059, -1.661, 19.125], [-3.952, -0.443, 22.984], [-3.842, -0.419, 20.483], [-3.999, 1.691, 24.21], [-4.122, 1.743, 19.159], [-0.249, -0.445, 22.96], [-0.246, -0.457, 20.457], [-0.273, 1.672, 24.227], [-0.394, 1.602, 18.972], [0.574, -5.995, 16.915], [-0.127, -8.261, 16.903], [0.022, 0.013, 16.896], [-0.736, -2.229, 16.922], [-1.461, -4.517, 16.882], [-2.17, -6.764, 16.91], [-2.846, -9.009, 16.912], [-2.737, -0.753, 16.898], [-3.463, -3.017, 16.912], [-4.173, -5.241, 16.946], [-4.913, -7.462, 16.869], [-5.512, -1.495, 16.963], [-6.258, -3.739, 16.897], [-5.553, -5.621, 14.964], [1.226, -7.87, 14.964], [-4.255, -9.369, 14.964], [-6.851, -1.874, 14.964], [-0.072, -4.122, 14.964], [-0.793, -6.371, 14.964], [-1.514, -8.619, 14.964], [-1.37, -0.375, 14.964], [-2.092, -2.623, 14.964], [-2.813, -4.872, 14.964], [-3.534, -7.12, 14.964], [-4.111, -1.124, 14.964], [-4.832, -3.373, 14.964], [-4.183, -5.246, 12.941], [-4.904, -7.495, 12.941], [-2.885, -8.994, 12.941], [-5.481, -1.499, 12.941], [-6.202, -3.748, 12.941], [0.577, -5.996, 12.941], [-0.144, -8.244, 12.941], [-5.625, -9.743, 12.941], [-0.721, -2.248, 12.941], [-1.442, -4.497, 12.941], [-2.164, -6.745, 12.941], [-2.741, -0.75, 12.941], [-3.462, -2.998, 12.941], [-2.813, -4.872, 10.933], [-3.534, -7.12, 10.933], [-1.514, -8.619, 10.933], [-4.111, -1.124, 10.933], [-4.832, -3.373, 10.933], [-5.553, -5.621, 10.933], [1.226, -7.87, 10.933], [-4.255, -9.369, 10.933], [-6.851, -1.874, 10.933], [-0.072, -4.122, 10.933], [-0.793, -6.371, 10.933], [-1.37, -0.375, 10.933], [-2.092, -2.623, 10.933], [-1.442, -4.497, 8.917], [-2.164, -6.745, 8.917], [-0.144, -8.244, 8.917], [-2.741, -0.75, 8.917], [-3.462, -2.998, 8.917], [-4.183, -5.246, 8.917], [-4.904, -7.495, 8.917], [-2.885, -8.994, 8.917], [-5.481, -1.499, 8.917], [-6.202, -3.748, 8.917], [0.577, -5.996, 8.917], [1.875, -9.743, 8.917], [-0.721, -2.248, 8.917], [-0.072, -4.122, 7.0], [-0.793, -6.371, 7.0], [1.226, -7.87, 7.0], [-1.37, -0.375, 7.0], [-2.092, -2.623, 7.0], [-2.813, -4.872, 7.0], [-3.534, -7.12, 7.0], [-1.514, -8.619, 7.0], [-4.111, -1.124, 7.0], [-4.832, -3.373, 7.0], [-5.553, -5.621, 7.0], [-4.255, -9.369, 7.0], [-6.851, -1.874, 7.0]]}, "structure_after_dft": {"cell_A": [[-7.5, 0.0, 0.0], [1.875, -9.743, 0.0], [0.0, 0.0, 31.227]], "symbols": ["Ga", "Ga", "Se", "Se", "Ga", "Ga", "Se", "Se", "Ga", "Ga", "Se", "Se", "Ga", "Ga", "Se", "Se", "Ga", "Ga", "Se", "Se", "Ga", "Ga", "Se", "Se", "Cr", "Cr", "Cr", "Cr", "Cr", "Cr", "Cr", "Cr", "Cr", "Cr", "Cr", "Cr", "Cr", "Cr", "Cr", "Cr", "Cr", "Cr", "Cr", "Cr", "Cr", "Cr", "Cr", "Cr", "Cr", "Cr", "Cr", "Cr", "Cr", "Cr", "Cr", "Cr", "Cr", "Cr", "Cr", "Cr", "Cr", "Cr", "Cr", "Cr", "Cr", "Cr", "Cr", "Cr", "Cr", "Cr", "Cr", "Cr", "Cr", "Cr", "Cr", "Cr", "Cr", "Cr", "Cr", "Cr", "Cr", "Cr", "Cr", "Cr", "Cr", "Cr", "Cr", "Cr", "Cr", "Cr", "Cr", "Cr", "Cr", "Cr", "Cr", "Cr", "Cr", "Cr", "Cr", "Cr", "Cr", "Cr"], "positions_A": [[-4.023, -6.993, 23.011], [-4.157, -7.2, 20.571], [-4.011, -4.79, 24.109], [-4.059, -4.932, 19.365], [-5.902, -3.747, 22.949], [-5.887, -3.723, 20.507], [-5.87, -1.583, 24.105], [-5.761, -1.53, 19.357], [-0.27, -7.051, 22.941], [-0.283, -6.962, 20.444], [-0.275, -4.849, 24.068], [-0.212, -4.791, 19.075], [-2.134, -3.736, 22.916], [-2.162, -3.779, 20.447], [-2.105, -1.59, 24.112], [-2.037, -1.583, 19.205], [-3.981, -0.46, 23.01], [-3.879, -0.456, 20.559], [-4.011, 1.68, 24.188], [-4.104, 1.693, 19.202], [-0.24, -0.481, 22.953], [-0.15, -0.361, 20.496], [-0.28, 1.658, 24.163], [-0.413, 1.645, 18.937], [0.573, -5.999, 16.914], [-0.133, -8.259, 16.863], [0.013, -0.001, 16.894], [-0.743, -2.248, 16.883], [-1.42, -4.511, 16.883], [-2.156, -6.749, 16.899], [-2.834, -8.996, 16.912], [-2.716, -0.769, 16.918], [-3.458, -3.004, 16.871], [-4.164, -5.225, 16.944], [-4.913, -7.47, 16.856], [-5.503, -1.486, 16.94], [-6.228, -3.741, 16.868], [-5.553, -5.621, 14.952], [1.226, -7.87, 14.952], [-4.255, -9.369, 14.952], [-6.851, -1.874, 14.952], [-0.072, -4.122, 14.952], [-0.793, -6.371, 14.952], [-1.514, -8.619, 14.952], [-1.37, -0.375, 14.952], [-2.092, -2.623, 14.952], [-2.813, -4.872, 14.952], [-3.534, -7.12, 14.952], [-4.111, -1.124, 14.952], [-4.832, -3.373, 14.952], [-4.183, -5.246, 12.944], [-4.904, -7.495, 12.944], [-2.885, -8.994, 12.944], [-5.481, -1.499, 12.944], [-6.202, -3.748, 12.944], [0.577, -5.996, 12.944], [-0.144, -8.244, 12.944], [-5.625, -9.743, 12.944], [-0.721, -2.248, 12.944], [-1.442, -4.497, 12.944], [-2.164, -6.745, 12.944], [-2.741, -0.75, 12.944], [-3.462, -2.998, 12.944], [-2.813, -4.872, 10.94], [-3.534, -7.12, 10.94], [-1.514, -8.619, 10.94], [-4.111, -1.124, 10.94], [-4.832, -3.373, 10.94], [-5.553, -5.621, 10.94], [1.226, -7.87, 10.94], [-4.255, -9.369, 10.94], [-6.851, -1.874, 10.94], [-0.072, -4.122, 10.94], [-0.793, -6.371, 10.94], [-1.37, -0.375, 10.94], [-2.092, -2.623, 10.94], [-1.442, -4.497, 8.929], [-2.164, -6.745, 8.929], [-0.144, -8.244, 8.929], [-2.741, -0.75, 8.929], [-3.462, -2.998, 8.929], [-4.183, -5.246, 8.929], [-4.904, -7.495, 8.929], [-2.885, -8.994, 8.929], [-5.481, -1.499, 8.929], [-6.202, -3.748, 8.929], [0.577, -5.996, 8.929], [1.875, -9.743, 8.929], [-0.721, -2.248, 8.929], [-0.072, -4.122, 7.004], [-0.793, -6.371, 7.004], [1.226, -7.87, 7.004], [-1.37, -0.375, 7.004], [-2.092, -2.623, 7.004], [-2.813, -4.872, 7.004], [-3.534, -7.12, 7.004], [-1.514, -8.619, 7.004], [-4.111, -1.124, 7.004], [-4.832, -3.373, 7.004], [-5.553, -5.621, 7.004], [-4.255, -9.369, 7.004], [-6.851, -1.874, 7.004]]}}], "notes_on_the_results": {"notes": ["the sheet is chemically bound, by over 1 J/m², so mixed states may lie in its gap, and the barriers only say where the free sheet's edges would lie"]}, "run_times": ["starting structure from the learned potential PET-MAD, 2 runs (89 to 102 atoms): 76 to 91 s each on 16 vCPUs (AMD EPYC).", "r²SCAN+rVV10 relaxation in our DFT code (89 atoms): 482 s on 16 vCPUs (AMD EPYC).", "r²SCAN+rVV10 single point in our DFT code, 2 runs (89 to 102 atoms): 181 to 256 s each on 60 vCPUs (AMD EPYC).", "r²SCAN+rVV10 single points on the whole and its two parts in our DFT code (89 atoms): 362 s on 16 vCPUs (AMD EPYC).", "r²SCAN+rVV10 relaxation in our DFT code (102 atoms): 279 s on 60 vCPUs (AMD EPYC).", "r²SCAN+rVV10 single points on the whole and its two parts in our DFT code (102 atoms): 219 s on 60 vCPUs (AMD EPYC)."]}